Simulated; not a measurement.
{"subject": "Diffusion of Ga along the Σ3 (111)[1-10] symmetric tilt boundary of Mo (bcc)", "series": ["Solutes and the host's own atoms diffusing along the Σ3 (111)[1-10] symmetric tilt boundary of Mo (bcc), in which the moving element changes", "Diffusion of Ga along grain boundaries of Mo (bcc), in which the boundary changes", "Diffusion of Ga along the Σ3 (111)[1-10] symmetric tilt boundary of metals, in which the host changes"], "method": "Plane-wave PAW r²SCAN, at a cutoff of 450 eV, with no spin–orbit coupling, zero-point energy, tunnelling or entropy. The periodic cell has 120 sites and one defect, 8.9 Å from its images. Its size is fixed, as are the atoms at its second boundary, 13.9 Å away. The perfect crystal's cell has 128 sites, and meshes that are about as dense. A learned potential proposed the defect's forms and the hops between them, some of several atoms at once, within about 4.5 Å of the boundary. An optimiser of ours then relaxed on r²SCAN's forces the forms that might be lowest, and the forms and saddles of the lowest routes, aiming at 0.03 eV/Å, on 6 k-points and with a Gaussian smearing of 0.25 eV. Those runs had no spin. It passed by those of the host's hops that the potential, corrected by the case's DFT results, put about 0.3 eV or more under their route's top. For some lesser hop it found only a path that stays under the route's top, and no saddle. Hops in which atoms pass from site to site in a ring round the cell were left out. Each relaxed hop was traced from end to end, in steps that move no atom by more than about 1 Å, so a short one may have no points but its ends and its top. No frequencies were calculated. Each energy is a single point on 30 k-points, with a search for lower electronic states, extrapolated from a smearing of 0.15 eV. There the program solves a few k-points and interpolates to the rest, and the search's trials take a coarser mesh. The other methods are such single points on r²SCAN's deciding structures, on 30 k-points, scaled to their own volume of Mo: PBEsol (300 eV, lengths × 0.9932) and RPBE (300 eV, lengths × 1.008). Lengths, charges and moments are r²SCAN's. A route is a chain of hops that carries Ga on without end, at least partly along the named direction, and its migration barrier is its highest point over that defect's lowest form. A guest and its vacancy or extra atom travel together, within about half the cell's width, so routes on which they part are left out. Each activation energy counts from the lowest state in its own cell, so where the boundary binds the mover it can have a higher one than the crystal and still carry more. An activation energy adds the cost of forming that defect from the lowest state of Ga in the same cell, with the host's atoms taken from or given to the perfect crystal.", "known_errors": "In random cases without a gap, a second search, twice as hard and on another potential, changed the easiest direction's value by 0.03 eV on average (2% of the mean value), and by over 0.1 eV in 4 of 32, and the other direction's by 0.02 eV on average (1% of the mean value), and by over 0.1 eV in 3 of 32. In tests, mostly of metals' grain boundaries, a new search in a cell of about twice the area changed the easiest direction's value by 0.15 eV on average (8% of the mean value), and by over 0.1 eV in 7 of 12, and the other direction's by 0.13 eV on average (6% of the mean value), and by over 0.1 eV in 3 of 11. One ordered boundary or interface at 0 K isn't a real one, which is more disordered and has many routes.", "lab_check": "This sort missed its lab check, of activation energies in metals. Differences between guests in one metal were off by 0.41 eV, or 148% of their measured size. Differences between metals' self-diffusion were off by 0.50 eV, or 54% of their measured size. Most guests' measurements are of the triple product, which includes segregation, and were compared with the route's top over the guest in the perfect crystal. The median of three of our higher-energy boundaries stood for a polycrystal. Each was taken in its easiest direction, though a real polycrystal needs the harder ones too.", "clean_boundary": {"method": "r²SCAN", "crystal": "bcc", "sigma": 3, "disorientation_deg": 60.0, "energy_J_m2": 2.026, "excess_volume_A": 0.26, "work_of_separation_J_m2": 4.41, "roomiest_hole_radius_A": 2.1, "roomiest_hole_radius_in_the_bulk_A": 1.76, "repeat_in_coincidence_cells": 1, "found_by": "A search of 2,861 trials on interatomic potentials, ranked by the learned PET-MAD, varied the grains' slide, the boundary's number of atoms and its repeat, at the crystal's composition. r²SCAN relaxed the lowest candidates, and this is the lowest of those that ended soundly, or the simplest that ties with it. Another form lies within 3% of its energy."}, "in_the_perfect_crystal": [{"defect": "Ga on a site", "searched": {"PET-MAD": {"starts": 5, "forms": 1}, "r²SCAN": {"forms": 1}}, "forms": [{"form": "A", "Ga": {"neighbours_A": {"Mo": [2.76, 2.76, 2.76, 2.76, 2.76, 2.76, 2.76, 2.76, 3.11, 3.11, 3.11, 3.11, 3.11, 3.11]}, "next_atom_beyond_those_A": 4.46, "Voronoi_volume_A3": 15.9, "from_the_nearest_Mo_site_A": 0.0, "Bader_charge_e": -0.21}, "over_the_lowest_form_eV": {"r²SCAN": 0.0}}], "lowest_form_over_the_lowest_state_of_Ga_here_eV": {"r²SCAN": 0.0, "PBEsol": 0.0, "RPBE": 0.0}}, {"defect": "Ga in place of Mo, with one Mo vacancy", "searched": {"PET-MAD": {"starts": 25, "forms": 5, "paths": 8}, "r²SCAN": {"forms": 2, "paths": 2}}, "forms": [{"form": "A", "Ga": {"neighbours_A": {"Mo": [2.71, 2.71, 2.72, 2.8, 2.8, 2.8, 2.92, 3.0, 3.0, 3.0, 3.22, 3.22, 3.22]}, "next_atom_beyond_those_A": 4.29, "Voronoi_volume_A3": 17.7, "from_the_nearest_Mo_site_A": 0.19, "Bader_charge_e": -0.21}, "emptiest_Mo_site_before_it_was_emptied": {"neighbours_A": {"Mo": [2.73, 2.73, 2.73, 2.73, 2.73, 2.73, 2.73, 2.73, 3.15, 3.15, 3.15, 3.15, 3.15, 3.15]}, "next_atom_beyond_those_A": 4.46, "Voronoi_volume_A3": 15.6}, "nearest_atom_to_that_site_now_A": 2.54, "Ga_to_that_A": 2.54, "over_the_lowest_form_eV": {"r²SCAN": 0.0}}, {"form": "B", "Ga": {"neighbours_A": {"Mo": [2.75, 2.75, 2.75, 2.75, 2.77, 2.77, 2.77, 2.77, 3.1, 3.1, 3.1, 3.1, 3.14]}, "next_atom_beyond_those_A": 4.42, "Voronoi_volume_A3": 16.2, "from_the_nearest_Mo_site_A": 0.02, "Bader_charge_e": -0.3}, "emptiest_Mo_site_before_it_was_emptied": {"neighbours_A": {"Mo": [2.73, 2.73, 2.73, 2.73, 2.73, 2.73, 2.73, 2.73, 3.15, 3.15, 3.15, 3.15, 3.15, 3.15]}, "next_atom_beyond_those_A": 4.46, "Voronoi_volume_A3": 15.6}, "nearest_atom_to_that_site_now_A": 2.71, "Ga_to_that_A": 3.13, "over_the_lowest_form_eV": {"r²SCAN": 0.36}}], "lowest_form_over_the_lowest_state_of_Ga_here_eV": {"r²SCAN": 2.8, "PBEsol": 2.75, "RPBE": 2.51}, "main_hops": [{"hop": 1, "between_forms": ["A", "A"], "atoms_that_move_A": [["Ga", 2.35]], "Ga_at_the_top": {"neighbours_A": {"Mo": [2.65, 2.65, 2.65, 2.65, 2.65, 2.65]}, "next_atom_beyond_those_A": 3.4, "Voronoi_volume_A3": 19.3, "Bader_charge_e": -0.13}, "top_over_its_two_ends_eV": {"r²SCAN": [0.46, 0.46]}, "top_over_the_lowest_form_eV": {"r²SCAN": 0.46}}, {"hop": 2, "between_forms": ["A", "B"], "atoms_that_move_A": [["Mo", 2.69]], "Mo_at_the_top": {"neighbours_A": {"Mo": [2.64, 2.65, 2.66, 2.69, 2.69], "Ga": [2.68]}, "next_atom_beyond_those_A": 3.28, "Voronoi_volume_A3": 19.2, "Bader_charge_e": 0.14}, "top_over_its_two_ends_eV": {"r²SCAN": [1.51, 1.15]}, "top_over_the_lowest_form_eV": {"r²SCAN": 1.51}}], "lowest_route_in_any_direction": {"hops_in_a_repeat": 5, "repeat_A": 2.74, "highest_hop": 2, "migration_barrier_eV": {"r²SCAN": 1.51, "PBEsol": 1.4, "RPBE": 1.36}}}, {"defect": "Ga as an interstitial, or on a site beside an interstitial Mo atom", "not_calculated": "The learned potential put this defect's forms, and any routes that it found, over 1 eV above another's."}], "at_the_boundary": [{"defect": "Ga on a site", "searched": {"PET-MAD": {"starts": 25, "forms": 9}, "r²SCAN": {"forms": 3}}, "forms": [{"form": "A", "Ga": {"height_A": 1.35, "neighbours_A": {"Mo": [2.47, 2.53, 2.66, 2.67, 2.67, 2.8, 2.87, 2.92, 2.93, 2.94, 3.03]}, "next_atom_beyond_those_A": 4.02, "Voronoi_volume_A3": 15.3, "from_the_nearest_Mo_site_A": 0.14, "Bader_charge_e": -0.49}, "over_the_lowest_form_eV": {"r²SCAN": 0.0}}], "lowest_form_over_the_lowest_state_of_Ga_here_eV": {"r²SCAN": 0.0, "PBEsol": 0.0, "RPBE": 0.0}}, {"defect": "Ga in place of Mo, with one Mo vacancy", "searched": {"PET-MAD": {"starts": 261, "forms": 251, "paths": 307}, "r²SCAN": {"forms": 35, "paths": 9, "further_tops_looked_at": 22}}, "forms": [{"form": "A", "Ga": {"height_A": 1.41, "neighbours_A": {"Mo": [2.46, 2.49, 2.69, 2.71, 2.71, 2.8, 2.82, 2.9, 2.92, 2.93, 2.96]}, "next_atom_beyond_those_A": 4.06, "Voronoi_volume_A3": 15.1, "from_the_nearest_Mo_site_A": 0.28, "Bader_charge_e": -0.47}, "emptiest_Mo_site_before_it_was_emptied": {"height_A": 1.22, "neighbours_A": {"Mo": [2.44, 2.57, 2.66, 2.67, 2.67, 2.74, 2.83, 2.96, 3.05, 3.05, 3.05]}, "next_atom_beyond_those_A": 3.89, "Voronoi_volume_A3": 15.4}, "nearest_atom_to_that_site_now_A": 2.15, "Ga_to_that_A": 4.34, "host_atoms_well_off_their_sites": 3, "over_the_lowest_form_eV": {"r²SCAN": 0.0}}, {"form": "B", "Ga": {"height_A": 1.35, "neighbours_A": {"Mo": [2.47, 2.49, 2.69, 2.69, 2.7, 2.82, 2.82, 2.87, 2.93, 2.94, 3.02]}, "next_atom_beyond_those_A": 4.01, "Voronoi_volume_A3": 15.2, "from_the_nearest_Mo_site_A": 0.15, "Bader_charge_e": -0.48}, "emptiest_Mo_site_before_it_was_emptied": {"height_A": 1.22, "neighbours_A": {"Mo": [2.44, 2.57, 2.66, 2.67, 2.67, 2.74, 2.83, 2.96, 3.05, 3.05, 3.05]}, "next_atom_beyond_those_A": 3.89, "Voronoi_volume_A3": 15.4}, "nearest_atom_to_that_site_now_A": 2.03, "Ga_to_that_A": 4.42, "host_atoms_well_off_their_sites": 1, "over_the_lowest_form_eV": {"r²SCAN": 0.0}}, {"form": "C", "Ga": {"height_A": 1.39, "neighbours_A": {"Mo": [2.47, 2.48, 2.69, 2.73, 2.74, 2.75, 2.84, 2.88, 2.9, 2.94, 2.99]}, "next_atom_beyond_those_A": 4.0, "Voronoi_volume_A3": 15.1, "from_the_nearest_Mo_site_A": 0.31, "Bader_charge_e": -0.49}, "emptiest_Mo_site_before_it_was_emptied": {"height_A": 1.22, "neighbours_A": {"Mo": [2.44, 2.57, 2.66, 2.67, 2.67, 2.74, 2.83, 2.96, 3.05, 3.05, 3.05]}, "next_atom_beyond_those_A": 3.89, "Voronoi_volume_A3": 15.4}, "nearest_atom_to_that_site_now_A": 2.15, "Ga_to_that_A": 4.38, "host_atoms_well_off_their_sites": 3, "over_the_lowest_form_eV": {"r²SCAN": 0.07}}, {"form": "D", "Ga": {"height_A": 1.39, "neighbours_A": {"Mo": [2.46, 2.47, 2.67, 2.67, 2.68, 2.77, 2.84, 2.86, 2.93, 2.96, 2.99]}, "next_atom_beyond_those_A": 4.07, "Voronoi_volume_A3": 14.9, "from_the_nearest_Mo_site_A": 0.21, "Bader_charge_e": -0.47}, "emptiest_Mo_site_before_it_was_emptied": {"height_A": 1.22, "neighbours_A": {"Mo": [2.44, 2.57, 2.66, 2.67, 2.67, 2.74, 2.83, 2.96, 3.05, 3.05, 3.05]}, "next_atom_beyond_those_A": 3.89, "Voronoi_volume_A3": 15.4}, "nearest_atom_to_that_site_now_A": 2.17, "Ga_to_that_A": 4.35, "host_atoms_well_off_their_sites": 2, "over_the_lowest_form_eV": {"r²SCAN": 0.21}}, {"form": "E", "Ga": {"height_A": 1.24, "neighbours_A": {"Mo": [2.69, 2.71, 2.77, 2.8, 2.81, 2.81, 2.95, 2.97, 3.15]}, "next_atom_beyond_those_A": 3.38, "Voronoi_volume_A3": 18.6, "from_the_nearest_Mo_site_A": 1.04, "Bader_charge_e": -0.19}, "emptiest_Mo_site_before_it_was_emptied": {"height_A": 1.22, "neighbours_A": {"Mo": [2.44, 2.57, 2.66, 2.67, 2.67, 2.74, 2.83, 2.96, 3.05, 3.05, 3.05]}, "next_atom_beyond_those_A": 3.89, "Voronoi_volume_A3": 15.4}, "nearest_atom_to_that_site_now_A": 1.77, "Ga_to_that_A": 1.77, "host_atoms_well_off_their_sites": 3, "over_the_lowest_form_eV": {"r²SCAN": 0.47}}, {"form": "F", "Ga": {"height_A": 0.92, "neighbours_A": {"Mo": [2.7, 2.71, 2.71, 2.79, 2.8, 2.8, 2.84, 2.98, 3.08, 3.19, 3.19, 3.2, 3.32]}, "next_atom_beyond_those_A": 3.77, "Voronoi_volume_A3": 17.3, "from_the_nearest_Mo_site_A": 1.04, "Bader_charge_e": -0.16}, "emptiest_Mo_site_before_it_was_emptied": {"height_A": 1.22, "neighbours_A": {"Mo": [2.44, 2.57, 2.66, 2.67, 2.67, 2.74, 2.83, 2.96, 3.05, 3.05, 3.05]}, "next_atom_beyond_those_A": 3.89, "Voronoi_volume_A3": 15.4}, "nearest_atom_to_that_site_now_A": 2.21, "Ga_to_that_A": 4.93, "host_atoms_well_off_their_sites": 3, "over_the_lowest_form_eV": {"r²SCAN": 0.61}}, {"form": "G", "Ga": {"height_A": 1.49, "neighbours_A": {"Mo": [2.68, 2.71, 2.76, 2.81, 2.81, 2.82, 2.92, 2.95, 3.17, 3.33]}, "next_atom_beyond_those_A": 3.45, "Voronoi_volume_A3": 18.6, "from_the_nearest_Mo_site_A": 0.73, "Bader_charge_e": -0.2}, "emptiest_Mo_site_before_it_was_emptied": {"height_A": 1.22, "neighbours_A": {"Mo": [2.44, 2.57, 2.66, 2.67, 2.67, 2.74, 2.83, 2.96, 3.05, 3.05, 3.05]}, "next_atom_beyond_those_A": 3.89, "Voronoi_volume_A3": 15.4}, "nearest_atom_to_that_site_now_A": 1.99, "Ga_to_that_A": 2.01, "over_the_lowest_form_eV": {"r²SCAN": 0.63}}], "lowest_form_over_the_lowest_state_of_Ga_here_eV": {"r²SCAN": 0.77, "PBEsol": 0.76, "RPBE": 0.71}, "main_hops": [{"hop": 1, "between_forms": ["D", "E"], "atoms_that_move_A": [["Mo", 2.24], ["Ga", 1.9]], "Ga_at_the_top": {"height_A": 1.35, "neighbours_A": {"Mo": [2.63, 2.68, 2.71, 2.72, 2.72, 2.73, 2.73, 2.9, 3.28, 3.38, 3.38, 3.41]}, "next_atom_beyond_those_A": 4.03, "Voronoi_volume_A3": 17.1, "Bader_charge_e": -0.29}, "top_over_its_two_ends_eV": {"r²SCAN": [0.52, 0.26]}, "top_over_the_lowest_form_eV": {"r²SCAN": 0.73}}, {"hop": 2, "between_forms": ["E", "one that isn't listed"], "atoms_that_move_A": [["Mo", 2.5], ["Mo", 2.29]], "Mo_at_the_top": {"height_A": 1.44, "neighbours_A": {"Mo": [2.49, 2.53, 2.59, 2.84, 2.85, 2.87, 2.91, 2.91], "Ga": [2.89]}, "next_atom_beyond_those_A": 3.32, "Voronoi_volume_A3": 16.6, "Bader_charge_e": -0.06}, "top_over_the_lowest_form_eV": {"r²SCAN": 1.42}}, {"hop": 3, "between_forms": ["F", "G"], "atoms_that_move_A": [["Mo", 2.4], ["Mo", 2.23], ["Ga", 1.0], ["Mo", 0.88]], "Ga_at_the_top": {"height_A": 1.2, "neighbours_A": {"Mo": [2.7, 2.7, 2.82, 2.85, 2.86, 2.93, 2.94, 2.96, 2.99, 3.12, 3.29]}, "next_atom_beyond_those_A": 3.38, "Voronoi_volume_A3": 17.9, "Bader_charge_e": -0.13}, "top_over_its_two_ends_eV": {"r²SCAN": [0.82, 0.81]}, "top_over_the_lowest_form_eV": {"r²SCAN": 1.44}}], "lowest_route_along_[1-10]": {"hops_in_a_repeat": 9, "repeat_A": {"[1-10]": 2.23, "[11-2]": 3.86}, "highest_hop": 3, "migration_barrier_eV": {"r²SCAN": 1.44, "PBEsol": 1.21, "RPBE": 1.12}}, "lowest_route_along_[11-2]": {"hops_in_a_repeat": 9, "repeat_A": {"[1-10]": 2.23, "[11-2]": 3.86}, "highest_hop": 3, "migration_barrier_eV": {"r²SCAN": 1.44, "PBEsol": 1.21, "RPBE": 1.12}}}, {"defect": "Ga as an interstitial, or on a site beside an interstitial Mo atom", "searched": {"PET-MAD": {"starts": 212, "forms": 101, "paths": 963}, "r²SCAN": {"forms": 9, "paths": 7, "further_tops_looked_at": 22}}, "forms": [{"form": "A", "Ga": {"height_A": 2.71, "neighbours_A": {"Mo": [2.35, 2.35, 2.65, 2.65, 2.66, 2.8, 2.8, 2.83, 2.84, 2.9, 2.91]}, "next_atom_beyond_those_A": 3.86, "Voronoi_volume_A3": 13.9, "from_the_nearest_Mo_site_A": 0.8, "Bader_charge_e": -0.42}, "Mo_atom_farthest_off_a_site": {"height_A": 0.36, "neighbours_A": {"Ga": [2.35], "Mo": [2.48, 2.66, 2.67, 2.68, 2.77, 2.79, 2.8, 3.0, 3.01, 3.01]}, "next_atom_beyond_those_A": 3.47, "Voronoi_volume_A3": 14.6, "from_the_nearest_Mo_site_A": 1.58}, "Ga_to_that_A": 2.35, "host_atoms_well_off_their_sites": 4, "over_the_lowest_form_eV": {"r²SCAN": 0.0}}, {"form": "B", "Ga": {"height_A": 0.01, "neighbours_A": {"Mo": [2.35, 2.35, 2.65, 2.66, 2.66, 2.8, 2.8, 2.83, 2.85, 2.9, 2.91]}, "next_atom_beyond_those_A": 3.86, "Voronoi_volume_A3": 13.9, "from_the_nearest_Mo_site_A": 1.92, "Bader_charge_e": -0.41}, "over_the_lowest_form_eV": {"r²SCAN": 0.16}}, {"form": "C", "Ga": {"height_A": 2.71, "neighbours_A": {"Mo": [2.66, 2.68, 2.69, 2.9, 2.91, 2.93, 2.93, 3.05, 3.06, 3.07, 3.1, 3.23, 3.24]}, "next_atom_beyond_those_A": 3.69, "Voronoi_volume_A3": 17.7, "from_the_nearest_Mo_site_A": 0.36, "Bader_charge_e": -0.2}, "Mo_atom_farthest_off_a_site": {"height_A": 0.39, "neighbours_A": {"Mo": [2.33, 2.51, 2.65, 2.67, 2.71, 2.74, 2.81, 2.89, 2.99, 3.02]}, "next_atom_beyond_those_A": 3.05, "Voronoi_volume_A3": 14.7, "from_the_nearest_Mo_site_A": 1.55}, "Ga_to_that_A": 3.69, "host_atoms_well_off_their_sites": 5, "over_the_lowest_form_eV": {"r²SCAN": 0.63}}], "lowest_form_over_the_lowest_state_of_Ga_here_eV": {"r²SCAN": 0.41, "PBEsol": 0.44, "RPBE": 0.43}, "main_hops": [{"hop": 1, "between_forms": ["A", "C"], "atoms_that_move_A": [["Ga", 2.43], ["Mo", 2.35]], "Ga_at_the_top": {"height_A": 2.65, "neighbours_A": {"Mo": [2.49, 2.54, 2.6, 2.61, 2.63, 2.7, 2.72, 2.93, 3.11]}, "next_atom_beyond_those_A": 3.51, "Voronoi_volume_A3": 16.4, "Bader_charge_e": -0.3}, "top_over_its_two_ends_eV": {"r²SCAN": [1.5, 0.88]}, "top_over_the_lowest_form_eV": {"r²SCAN": 1.5}}, {"hop": 2, "between_forms": ["A", "C"], "atoms_that_move_A": [["Ga", 2.47], ["Mo", 2.36]], "Ga_at_the_top": {"height_A": 2.76, "neighbours_A": {"Mo": [2.48, 2.54, 2.6, 2.61, 2.63, 2.71, 2.72, 2.95, 3.1]}, "next_atom_beyond_those_A": 3.5, "Voronoi_volume_A3": 16.4, "Bader_charge_e": -0.3}, "top_over_its_two_ends_eV": {"r²SCAN": [1.51, 0.89]}, "top_over_the_lowest_form_eV": {"r²SCAN": 1.51}}], "lowest_route_along_[1-10]": {"hops_in_a_repeat": 2, "repeat_A": {"[1-10]": 2.23, "[11-2]": 3.86}, "highest_hop": 2, "migration_barrier_eV": {"r²SCAN": 1.51, "PBEsol": 1.51, "RPBE": 1.34}}, "lowest_route_along_[11-2]": {"hops_in_a_repeat": 2, "repeat_A": {"[1-10]": 2.23, "[11-2]": 3.86}, "highest_hop": 2, "migration_barrier_eV": {"r²SCAN": 1.51, "PBEsol": 1.51, "RPBE": 1.34}}}], "result": {"in the perfect crystal": {"carried_in_r²SCAN_by": "Ga in place of Mo, with one Mo vacancy", "activation_energy_eV": {"r²SCAN": 4.32, "PBEsol": 4.14, "RPBE": 3.87}}, "along [1-10]": {"carried_in_r²SCAN_by": "Ga as an interstitial, or on a site beside an interstitial Mo atom", "activation_energy_eV": {"r²SCAN": 1.93, "PBEsol": 1.95, "RPBE": 1.77}}, "along [11-2]": {"carried_in_r²SCAN_by": "Ga as an interstitial, or on a site beside an interstitial Mo atom", "activation_energy_eV": {"r²SCAN": 1.93, "PBEsol": 1.95, "RPBE": 1.77}}, "segregation_energy_eV_negative_if_bound": {"r²SCAN": -0.6, "PBEsol": -0.48, "RPBE": -0.47}, "easiest_top_over_the_lowest_state_in_the_perfect_crystal_eV": {"r²SCAN": 1.33, "PBEsol": 1.47, "RPBE": 1.3}, "easiest_direction_less_the_perfect_crystal_eV": {"r²SCAN": -2.39, "PBEsol": -2.19, "RPBE": -2.1}, "agreement": "The methods agree on the sign. In r²SCAN, PBEsol and RPBE the activation energy is lower along the boundary. They span 0.29 eV, or 12% of the largest.", "with_the_segregation_energy_counted": {"about": "That difference plus the segregation energy is the change in the activation energy of the flux of Ga, while it's dilute and in equilibrium with the perfect crystal. A strongly bound one soon fills its sites, and then gains less.", "easiest_direction_less_the_perfect_crystal_eV": {"r²SCAN": -2.99, "PBEsol": -2.67, "RPBE": -2.57}, "agreement": "The methods agree on the sign. In r²SCAN, PBEsol and RPBE that flux has a lower activation energy along the boundary. They span 0.42 eV, or 14% of the largest."}, "log10_rates": {"about": "The common logarithm of (kT/h) exp(−E/kT), per second, with that activation energy as E. The prefactor is assumed, and entropies and correlation are left out, so it may be off by a few powers of ten.", "at_100_C": {"easiest direction": {"r²SCAN": -13.2, "PBEsol": -13.4, "RPBE": -11.0, "spread": 2.4}, "perfect crystal": {"r²SCAN": -45.5, "PBEsol": -43.0, "RPBE": -39.4, "spread": 6.1}}, "at_400_C": {"easiest direction": {"r²SCAN": -1.3, "PBEsol": -1.5, "RPBE": -0.1, "spread": 1.4}, "perfect crystal": {"r²SCAN": -19.2, "PBEsol": -17.8, "RPBE": -15.8, "spread": 3.4}}}}, "structures": {"of": "Ga as an interstitial, or on a site beside an interstitial Mo atom, at the boundary, relaxed in r²SCAN", "cell_A": [[8.9117, 0.0, 0.0], [4.4559, 7.7178, 0.0], [0.0, 0.0, 27.8113]], "boundary_at_z_A": 13.91, "symbols": "Mo Mo Mo Mo Mo Mo Mo Mo Mo Mo Mo Mo Mo Mo Mo Mo Mo Mo Mo Mo Mo Mo Mo Mo Mo Mo Mo Mo Mo Mo Mo Mo Mo Mo Mo Mo Mo Mo Mo Mo Mo Mo Mo Mo Mo Mo Mo Mo Mo Mo Mo Mo Mo Mo Mo Mo Mo Mo Mo Mo Mo Mo Mo Mo Mo Mo Mo Mo Mo Mo Mo Mo Mo Mo Mo Mo Mo Mo Mo Mo Mo Mo Mo Mo Mo Mo Mo Mo Mo Mo Mo Mo Mo Mo Mo Mo Mo Mo Mo Mo Mo Mo Mo Mo Mo Mo Mo Mo Mo Mo Mo Mo Mo Mo Mo Mo Mo Mo Mo Mo Ga", "lowest_form_A": [[3.34, 1.93, 0.01], [1.06, 0.78, 1.22], [5.52, 3.34, 1.92], [5.62, 3.09, 25.91], [1.17, 0.51, 26.6], [5.57, 5.79, 0.01], [3.29, 4.64, 1.22], [7.74, 7.2, 1.92], [7.85, 6.95, 25.91], [3.4, 4.37, 26.6], [7.8, 1.93, 0.01], [5.51, 0.78, 1.22], [9.97, 3.34, 1.92], [10.08, 3.09, 25.91], [5.63, 0.51, 26.6], [10.03, 5.79, 0.01], [7.74, 4.64, 1.22], [12.2, 7.2, 1.92], [12.31, 6.95, 25.91], [7.85, 4.37, 26.6], [3.29, 2.06, 2.84], [1.07, 0.76, 3.77], [5.52, 3.34, 4.65], [3.29, 2.04, 5.55], [1.07, 0.75, 6.46], [5.53, 3.32, 7.36], [3.3, 2.03, 8.26], [1.07, 0.74, 9.16], [5.54, 3.31, 10.06], [3.3, 2.02, 10.97], [1.07, 0.73, 11.9], [5.56, 3.28, 12.76], [3.3, 4.59, 14.26], [5.54, 3.28, 15.35], [1.09, 0.71, 14.66], [3.31, 1.98, 13.68], [5.6, 3.14, 17.84], [1.16, 0.56, 18.59], [3.39, 1.8, 19.56], [5.65, 3.1, 20.47], [1.16, 0.54, 21.34], [3.39, 1.81, 22.27], [5.63, 3.09, 23.17], [1.17, 0.53, 24.05], [3.4, 1.8, 24.99], [5.52, 5.92, 2.84], [3.29, 4.62, 3.77], [7.75, 7.2, 4.65], [5.52, 5.9, 5.55], [3.3, 4.61, 6.46], [7.75, 7.18, 7.36], [5.53, 5.89, 8.26], [3.3, 4.6, 9.14], [7.76, 7.17, 10.07], [5.54, 5.89, 10.97], [3.3, 4.59, 11.78], [7.76, 7.15, 12.78], [5.56, 5.89, 13.68], [7.77, 7.13, 15.38], [3.35, 1.83, 16.64], [5.64, 5.82, 16.62], [7.83, 7.0, 17.85], [3.39, 4.4, 18.96], [5.64, 5.7, 19.56], [7.84, 6.98, 20.45], [3.39, 4.39, 21.45], [5.63, 5.68, 22.27], [7.85, 6.96, 23.16], [3.39, 4.39, 24.07], [5.63, 5.66, 24.99], [7.74, 2.06, 2.84], [5.52, 0.76, 3.77], [9.98, 3.34, 4.65], [7.75, 2.05, 5.55], [5.52, 0.75, 6.46], [9.98, 3.32, 7.36], [7.76, 2.03, 8.26], [5.53, 0.74, 9.16], [9.98, 3.31, 10.06], [7.76, 2.02, 10.97], [5.54, 0.73, 11.9], [9.97, 3.28, 12.76], [7.77, 2.0, 13.74], [10.01, 3.29, 15.37], [5.54, 0.71, 14.65], [7.8, 1.92, 16.61], [10.08, 3.14, 17.86], [5.61, 0.55, 18.58], [7.84, 1.84, 19.49], [10.05, 3.1, 20.47], [5.63, 0.54, 21.34], [7.85, 1.82, 22.26], [10.07, 3.09, 23.17], [5.62, 0.53, 24.05], [7.85, 1.8, 24.99], [9.97, 5.92, 2.84], [7.75, 4.62, 3.77], [12.2, 7.2, 4.65], [9.98, 5.9, 5.55], [7.75, 4.61, 6.46], [12.21, 7.19, 7.36], [9.98, 5.89, 8.26], [7.76, 4.6, 9.16], [12.21, 7.18, 10.06], [9.98, 5.88, 10.97], [7.76, 4.58, 11.9], [12.22, 7.19, 12.76], [9.97, 5.88, 13.67], [12.22, 7.12, 15.39], [7.77, 4.57, 14.64], [9.96, 5.82, 16.6], [12.3, 6.98, 17.88], [7.84, 4.42, 18.58], [10.04, 5.7, 19.55], [12.3, 7.0, 20.48], [7.85, 4.39, 21.34], [10.07, 5.68, 22.27], [12.31, 6.96, 23.18], [7.85, 4.39, 24.05], [10.08, 5.66, 24.99], [-1.11, -3.23, 16.61]], "top_of_the_easiest_route_A": [[3.34, 1.93, 0.01], [1.06, 0.78, 1.22], [5.52, 3.34, 1.92], [5.62, 3.09, 25.91], [1.17, 0.51, 26.6], [5.57, 5.79, 0.01], [3.29, 4.64, 1.22], [7.74, 7.2, 1.92], [7.85, 6.95, 25.91], [3.4, 4.37, 26.6], [7.8, 1.93, 0.01], [5.51, 0.78, 1.22], [9.97, 3.34, 1.92], [10.08, 3.09, 25.91], [5.63, 0.51, 26.6], [10.03, 5.79, 0.01], [7.74, 4.64, 1.22], [12.2, 7.2, 1.92], [12.31, 6.95, 25.91], [7.85, 4.37, 26.6], [3.29, 2.06, 2.84], [1.06, 0.76, 3.77], [5.52, 3.33, 4.65], [3.29, 2.04, 5.55], [1.06, 0.75, 6.46], [5.52, 3.32, 7.36], [3.3, 2.02, 8.26], [1.07, 0.74, 9.16], [5.52, 3.3, 10.07], [3.29, 2.01, 10.96], [1.07, 0.72, 11.88], [5.52, 3.26, 12.74], [3.38, 4.55, 14.51], [5.56, 3.28, 15.37], [1.06, 0.71, 14.64], [3.33, 2.01, 13.68], [5.63, 3.15, 17.86], [1.15, 0.6, 18.61], [3.42, 1.85, 19.55], [5.61, 3.08, 20.48], [1.17, 0.55, 21.35], [3.4, 1.81, 22.28], [5.62, 3.09, 23.17], [1.17, 0.53, 24.06], [3.4, 1.8, 24.99], [5.52, 5.92, 2.84], [3.29, 4.62, 3.77], [7.74, 7.19, 4.65], [5.52, 5.9, 5.55], [3.29, 4.61, 6.46], [7.75, 7.18, 7.36], [5.52, 5.88, 8.26], [3.29, 4.6, 9.16], [7.75, 7.17, 10.06], [5.52, 5.87, 10.96], [3.29, 4.59, 11.88], [7.75, 7.16, 12.77], [5.51, 5.89, 13.67], [7.68, 7.25, 15.36], [3.37, 2.02, 16.61], [5.61, 5.72, 16.63], [7.74, 7.14, 17.9], [3.47, 4.4, 18.73], [5.62, 5.72, 19.57], [7.85, 6.99, 20.47], [3.39, 4.41, 21.36], [5.62, 5.68, 22.27], [7.85, 6.97, 23.18], [3.39, 4.39, 24.06], [5.63, 5.66, 24.99], [7.74, 2.06, 2.84], [5.52, 0.76, 3.77], [9.97, 3.33, 4.65], [7.75, 2.04, 5.55], [5.52, 0.75, 6.46], [9.98, 3.32, 7.36], [7.75, 2.02, 8.26], [5.52, 0.73, 9.16], [9.99, 3.3, 10.06], [7.75, 2.01, 10.96], [5.52, 0.7, 11.9], [9.98, 3.28, 12.75], [7.76, 1.97, 13.67], [10.02, 3.21, 15.32], [5.53, 0.73, 14.66], [7.79, 2.02, 16.61], [10.08, 3.1, 17.89], [5.62, 0.57, 18.54], [7.84, 1.82, 19.55], [10.07, 3.12, 20.48], [5.62, 0.52, 21.33], [7.85, 1.81, 22.28], [10.09, 3.1, 23.17], [5.62, 0.53, 24.05], [7.85, 1.8, 24.99], [9.97, 5.92, 2.84], [7.75, 4.62, 3.77], [12.2, 7.19, 4.65], [9.97, 5.9, 5.55], [7.75, 4.61, 6.46], [12.2, 7.18, 7.36], [9.98, 5.88, 8.26], [7.75, 4.6, 9.16], [12.21, 7.16, 10.07], [9.98, 5.87, 10.99], [7.76, 4.58, 11.83], [12.21, 7.16, 12.77], [9.98, 5.88, 13.8], [12.28, 7.2, 15.36], [7.69, 4.54, 14.4], [8.57, 5.11, 16.61], [12.4, 7.09, 17.88], [7.78, 4.38, 18.83], [10.08, 5.72, 19.43], [12.3, 6.99, 20.46], [7.86, 4.4, 21.4], [10.08, 5.68, 22.25], [12.31, 6.96, 23.17], [7.85, 4.39, 24.06], [10.08, 5.66, 24.98], [-2.33, -2.39, 16.66]]}, "run_times": ["search for forms and paths on the learned potential PET-MAD, 34 runs (119 to 129 atoms): 2 to 3,498 s each on 8 vCPUs (AMD EPYC, AMD EPYC 9755, Intel Xeon).", "search for forms and paths on the learned potential PET-MAD, 3 runs (119 to 121 atoms): 88 to 4,612 s each on 16 vCPUs (AMD EPYC, AMD EPYC 9755, Intel Xeon).", "force constants on the learned potential PET-MAD, from which DFT's optimiser starts, 24 runs (119 to 121 atoms): 25 to 191 s each on 8 vCPUs (AMD EPYC, AMD EPYC 9755, Intel Xeon).", "r²SCAN relaxations of forms, paths and saddles in the DFT code, 33 runs (119 to 121 atoms): 13 to 227 s each on one H100.", "r²SCAN single point, with a search for lower electronic states, in the DFT code, 21 runs (119 to 128 atoms): 32 to 57 s each on one H100.", "PBEsol stresses of the perfect crystal, for its lattice, in the DFT code (1 atoms): 5 s on 16 vCPUs (AMD EPYC).", "PBEsol single point, with a search for lower electronic states, in the DFT code, 11 runs (119 to 128 atoms): 21 to 34 s each on one H100.", "RPBE stresses of the perfect crystal, for its lattice, in the DFT code (1 atoms): 4 s on 16 vCPUs (AMD EPYC).", "RPBE single point, with a search for lower electronic states, in the DFT code, 11 runs (119 to 128 atoms): 15 to 23 s each on one H100.", "r²SCAN single point, with a search for lower electronic states, in the DFT code, 2 runs (120 to 128 atoms): 265 to 537 s each on 16 vCPUs (AMD EPYC).", "PBEsol single point, with a search for lower electronic states, in the DFT code, 2 runs (120 to 128 atoms): 143 to 201 s each on 16 vCPUs (AMD EPYC).", "RPBE single point, with a search for lower electronic states, in the DFT code, 2 runs (120 to 128 atoms): 108 to 193 s each on 16 vCPUs (AMD EPYC).", "r²SCAN relaxations of forms, paths and saddles in the DFT code, 5 runs (127 to 128 atoms): 398 to 1,197 s each on 8 vCPUs (AMD EPYC 9755)."]}